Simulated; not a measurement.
{"formula": "GdVO4", "space_group": "I4_1/amd", "property": "a calculation that gave no result", "of": {"calculation": "a search for hops in a learned potential", "settings": {"ion": "O", "by": "interstitial"}}, "method": {"name": "a search for hops in a learned potential, for the crystal as relaxed in r²SCAN", "program": "UPET 0.3.1, and the DFT code"}, "notes": ["The remaining notes are on the crystal's structure and ground state.", "In a wide-gap oxide of Ti, V, Nb, Ta, Mo or W, the gap in r²SCAN is typically 0 to 15% below the measured edge of absorption, by our tests.", "r²SCAN can choose the wrong magnetic order, or give one to a crystal that really has none."], "structure": {"origin_choice": 2, "cell": {"a": 7.214, "c": 6.34}, "sites": [["Gd", "4a", 0, 0.75, 0.125], ["V", "4b", 0, 0.25, 0.375], ["O", "16h", 0, 0.0676, 0.2032]], "relaxed_in": "r²SCAN", "starting_structure": "a measured one from the Crystallography Open Database"}, "ground_state": {"method": "r²SCAN", "program": "dft", "energy_above_hull_meV_per_atom": 0, "magnetic_order": "antiferromagnetic"}, "notes_on_the_results": {"notes": ["No barrier is given for interstitial O, since the learned potential PET-OMat lets the extra O bond to another, as a neutral atom would and an ion wouldn't, so it may have missed the ion's own hops. So DFT had no sound path to calculate. The search ran in the learned potential PET-OMat, in a supercell of 48 atoms that repeats every 9.6 Å, with the crystal's lattice held. The interstitial and its saddles were then relaxed again in a cell of 288 atoms (16.3 Å), whose energies are given. The potential has no notion of charge. The interstitial can rest in several forms. Form A is a pair of O atoms 1.51 Å apart that share one O site. Form B, which is as low, is at (0.39, 0.06, 0.31), with 1 V at 1.94 Å and 1 O at 1.51 Å. Energies are counted from the interstitial's lowest form. The interstitial's lowest hops are one from form A to form A, in which 3 atoms move together, by 2.22, 0.75 and 0.75 Å, with its saddle at 0.89 eV (1.24 in the smaller cell); one from form A to form A, in which 3 atoms move together, by 2.26, 0.75 and 0.75 Å, at 1.07 eV; one from form A to form B, in which 3 atoms move together, by 2.85, 0.76 and 0.75 Å, at 1.08 eV in the smaller cell; one from form B to form B, in which 2 atoms move together, by 2.55 and 0.76 Å, at 1.08 eV; one from form A to form B, in which 3 atoms move together, by 2.55, 0.76 and 0.75 Å, at 1.09 eV in the smaller cell. A saddle that is given only for the smaller cell couldn't be followed into the larger. Of 22 candidate hops, 12 were followed to a saddle, and 4 of those proved to be several hops in a row. As the potential relaxes them, without DFT, the hops that it followed to a saddle cross the crystal along a, or along a like direction in a separate row at 0.89 eV. That figure doesn't count as a value. Every barrier, place, length and energy here, but the perfect crystal's, comes from structures that the learned potential relaxed and DFT didn't. In the supercell the potential has 1.24 eV for the saddle that limits its own easiest path, and on the same structures, with no atom moved, a second potential, MACE-MPA-0, has 1.10 eV.", "In hindsight, the atoms don't move in step in the hops whose moves are 2.22, 0.75 and 0.75 Å; and 2.26, 0.75 and 0.75 Å, though they're said to move together. At the top of each path, at least one of them has under a third of the fastest one's pace, for the length of its move."]}, "run_times": {"this_calculation": ["The learned potential PET-OMat, relaxations and nudged elastic bands for an interstitial's hops (49 atoms, at least 12 paths, minima and saddles relaxed again with 289 atoms): 28 min on 16 vCPUs (Intel Xeon)."]}}